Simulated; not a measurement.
{"formula": "CuF3", "space_group": "Im-3", "property": "magnetic ordering temperature, exchange couplings and magnons", "method": {"name": "r²SCAN fit to collinear orders' energies, with a classical Monte Carlo", "program": "The DFT code and UppASD 6.0.2", "known_error": "Our tests had too few crystals with such spins to give its error."}, "notes": ["The couplings are from the energies of collinear orders, with the relaxed crystal held. 12 runs were made, in cells of up to 32 atoms. The k-meshes have 30 to 64 points.", "The Curie–Weiss temperature is much rougher than an ordering temperature, and can have the wrong sign where couplings compete.", "With the same couplings, quantum spins S would have mean-field and Curie–Weiss temperatures (S + 1)/S times as large as these classical ones.", "The remaining notes are on the crystal's structure and ground state.", "r²SCAN can choose the wrong magnetic order, or give one to a crystal that really has none."], "caution": "Some of these results are doubtful; see the notes after them.", "structure": {"cell": {"a": 7.2}, "sites": [["Cu", "8c", 0.25, 0.25, 0.25], ["F", "24g", 0, 0.1943, 0.297]], "relaxed_in": "r²SCAN", "starting_structure": "a calculated one from the Open Quantum Materials Database"}, "values": {"neel_temperature_K": null}, "ground_state": {"method": "r²SCAN", "program": "dft", "energy_above_hull_meV_per_atom": 12, "magnetic_order": "antiferromagnetic"}, "notes_on_the_results": {"notes": ["This fit gave KCuF₃ five times its measured temperature, so with spins on Cu none of the figures below is given as a value.", "They are fitted to E = −Σ J e·e over pairs of unit vectors, so a positive J favours parallel spins. There are 6 couplings, out to 7.2 Å, which take in those of longer bonds. Of the couplings, 3 are too small to tell from none, and taken as none. The fit misses the energies by 0.45 meV per spin, where those energies span 270 meV per spin. The spins are Cu 2.0 μB, by the orders' net moments.", "The chief couplings in meV, each with the first atom's number of such neighbours and how their spins lie: Cu–Cu −44.7 (6 at 3.60 Å, opposed), −0.33 (6 at 5.09 Å, parallel), −1.3 (6 at 7.20 Å, parallel).", "All of one atom's couplings add up to: Cu +258 meV. In such a sum each counts as positive where it favours this order. In the model, parallel spins lie 268 meV per spin above this order, with the structure held.", "In the model this order is stable against every small turn, so no spiral, canting or other order lies lower.", "In a classical Monte Carlo (UppASD) it orders at 699 K, against 999 K in mean field. The Curie–Weiss temperature is −1070 K for these classical spins.", "Magnons, by UppASD's linear spin-wave theory without anisotropy: their band is 260 meV wide, and long waves travel at 79 km/s.", "The remaining notes are on the crystal's structure and ground state.", "The crystal lies 12 meV per atom above another structure of this formula, one from our own calculations in space group R-3c.", "Without a U, the gap in r²SCAN of a compound with moments on an open d shell can be several times too narrow."]}, "run_times": {"this_property": ["r²SCAN single point, 5 runs (spin-polarised): from 8 s (16 atoms, 4×4×4 k-mesh) to 22 s (32 atoms, 32 k-points) on 4 vCPUs (AMD EPYC), summing to 67 s.", "r²SCAN single point, 7 runs (32 atoms, 30 k-points, spin-polarised): 10 to 29 s each on 16 vCPUs (AMD EPYC), summing to 1.9 min.", "UppASD, classical Heisenberg Monte Carlo temperature scan with the model's ground state and spin waves (8 spins and 72 couplings per cell, supercells of some thousands of spins): 22 s on 16 vCPUs (AMD EPYC).", "Together these used 41 vCPU-minutes."]}}